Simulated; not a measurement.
{"formula": "Zn3Te2Se", "space_group": "Cc", "property": "point defect", "of": {"defect": "Se vacancy"}, "method": {"name": "r²SCAN+rVV10 supercell at one k-point, searched from several starting structures in PBEsol, corrected for its size, and set against HSE06's band edges", "program": "VASP 6.6.1, with our DFT code for the band edges and the permittivity, and pydefect 0.10.1 for the correction", "known_error": "Seven anion vacancies' levels were 0.6 eV from measured ones on average; formation energies were 0.5 eV off for Schottky and Frenkel pairs, nearly all in halides, and a like calculation of neutral oxygen vacancies was 0.8 eV off."}, "notes": ["Charges from +2 to −4 were calculated, in a supercell of 48 atoms whose images lie 11.1 Å apart. There, at one mean-value k-point, away from Γ, VASP relaxed 20 defect structures with PBEsol, and then, with r²SCAN+rVV10, the best at each charge that the defect held. A relaxation stops, often at its first step in the second functional, once it is predicted to gain under 4 meV more in the first or 8 meV in the second, and that gain is counted. One that runs out of steps may have up to 50 meV left. The size correction (after Kumagai and Oba) uses a static permittivity of 10.1 to 10.2 by axis.", "The remaining notes are on the crystal's structure and ground state.", "The gap in r²SCAN+rVV10 is typically 20 to 30% too narrow, by our tests.", "With spin–orbit coupling a gap in r²SCAN+rVV10 is usually too narrow, so it needn't be nearer the real one than the gap without."], "caution": "Some of these results are doubtful; see the notes after them.", "values": {"host_band_gap_eV": 2.23, "stable_charges": [2, 0, -2], "transition_levels": [{"charges": "+2/0", "above_valence_band_eV": 0.83, "below_conduction_band_eV": 1.4}, {"charges": "0/-2", "above_valence_band_eV": 1.56, "below_conduction_band_eV": 0.67}], "formation_energy_with_fermi_level_at_valence_band_top_eV": {"+2": 0.67, "+1": 1.96, "0": 2.33, "-1": 4.0, "-2": 5.44, "-3": 8.15, "-4": 10.75}, "formation_energy_with_fermi_level_in_mid_gap_eV": 2.33, "growth_for_these_energies": {"favours_the_defect": "most", "chemical_potentials_from_elements_at_0_K_eV": {"Se": -1.66}, "in_equilibrium_with": ["the phases into which the crystal would decompose, in its place", "elemental Zn", "solid ZnSe from the Materials Project"]}, "opposite_growth": {"chemical_potentials_from_elements_at_0_K_eV": {"Se": -0.59}, "in_equilibrium_with": ["the phases into which the crystal would decompose, in its place", "elemental Te", "solid ZnSe from the Materials Project", "solid ZnTe from the Materials Project"], "adds_to_formation_energy_eV": 1.07}, "capture_of_a_carrier": {"charge_before": 1, "captures": "hole", "zero_phonon_line_eV": 1.29, "relaxation_energy_eV": 1.15, "mean_phonon_energy_meV": 10, "huang_rhys_factor": 111.6, "classical_barrier_to_nonradiative_capture_eV": 0.0, "emission_peak_if_radiative_eV": null, "emission_width_at_300_K_eV": null}}, "structure": {"cell": {"a": 7.269, "b": 12.589, "c": 7.265, "beta": 109.43}, "sites": [["Zn", "4a", 0, 0.0751, 0], ["Zn", "4a", 0.0044, 0.2396, 0.5187], ["Zn", "4a", 0.0268, 0.4165, 0.0199], ["Te", "4a", 0.3847, 0.0846, 0.1374], ["Te", "4a", 0.3854, 0.253, 0.6371], ["Se", "4a", 0.3853, 0.42, 0.1382]], "relaxed_in": "r²SCAN+rVV10", "starting_structure": "a calculated one from the Alexandria database"}, "ground_state": {"method": "r²SCAN+rVV10", "program": "our DFT code", "energy_above_hull_meV_per_atom": 13, "magnetic_order": "none"}, "notes_on_the_results": {"notes": ["Aligned by the mean electrostatic potential, HSE06's valence-band top lies 0.27 eV below r²SCAN+rVV10's, and its conduction-band bottom 0.24 eV above r²SCAN+rVV10's, whose gap is 1.72 eV with the supercell's settings. These values leave out spin–orbit coupling, which narrows the ground state's gap by 0.21 eV. Unless it is said below, a deep level stays put while those edges move, so its depth changes by that edge's shift.", "The level (+2/0) takes more than one electron at once (negative U), and there the charge +1 lies 0.46 eV higher. The level (0/−2) takes more than one electron at once (negative U), and there the charge −1 lies 0.12 eV higher.", "At a charge of +2, its 4 nearest Zn (at first 2.47 Å away) move about 0.65 Å outwards. At a charge of 0, its 4 nearest Zn (at first 2.47 Å away) move by up to 0.6 Å outwards and 0.7 Å inwards. At a charge of −2, one Zn atom nearby moves 1.3 Å towards the site, and then has 1 Zn at 2.43 Å and 2 Te at 2.74 to 2.86 Å, while one other Zn atom moves 1.0 Å towards the site.", "These energies put the crystal 13 meV per atom above its competing phases of other formulas, which is within the functional's error, so it is taken as level with them, which narrows the chemical potentials' range or fixes them.", "At a charge of +1 the defect can capture a hole from the valence-band top, which frees 1.29 eV. The atoms then move, by 10.7 amu^½ Å in mass-weighted distance, and give 1.15 eV to phonons, so the emission peaks at 0.14 eV. Of that relaxation, 0.08 eV is the correction for the cell's size, mostly for the ions' polarisation beyond it. The motion and its forces are only those within the cell. By the forces that set off that motion, the phonons' mean energy is 10 meV, and so the Huang–Rhys factor is 112. That makes the band 0.26 eV wide at half its height in the cold, and 0.58 eV at 300 K. The two states' parabolas cross 0.00 eV up, which is the classical barrier to capture without light. Any error in HSE06's gap passes into these energies. This capture is at the level (+2/+1), 1.29 eV above the valence-band top and 0.94 eV below the conduction-band bottom. That isn't among the levels above, since the state at a charge of +1 misses being stable by 0.46 eV where it comes nearest. In that state, with one unpaired electron and 45% of the atoms' spin on two Zn, its 4 nearest Zn (at first 2.47 Å away) move by up to 0.6 Å outwards and 0.2 Å inwards. Stiff modes rule the phonons' mean energy, so the Huang–Rhys factor is a lower bound. By these energies so much of what the capture frees goes to phonons that it would hardly give light, so its peak and width are only for information. In our tests in GaN, this method's emission peaks were 0.15 to 0.9 eV too low.", "The size correction reaches 3.0 eV, so the energy at a charge of −3 and −4 is less sure. Only the nearest neighbours are listed, so longer bonds may be left out."]}, "run_times": {"this_property": ["Our DFT code, r²SCAN single point, 2 runs (12 atoms): 22 s (5×5×5 k-mesh) and 29 s (36 k-points) on 4 vCPUs.", "Our DFT code, r²SCAN single point with band energies, 2 runs (12 atoms, 36 k-points): 11 s (bands at 83 k-points) and 11 s (bands at 19 k-points) on 16 vCPUs (AMD EPYC).", "Our DFT code, r²SCAN single point with band energies (12 atoms, 4×4×4 k-mesh, bands at 4 k-points): 25 s on 4 vCPUs (AMD EPYC).", "Our DFT code, HSE06 single point with band energies (12 atoms, 36 k-points, bands at 2 k-points): 2.5 min on 16 vCPUs (AMD EPYC).", "Our DFT code, r²SCAN DFPT Γ-point phonons, permittivity and Born charges with their ground state (12 atoms, 60 k-points, 5×5×5 k-mesh for the density and further k-points of its own for the field's response): 3.7 min on 16 vCPUs (AMD EPYC).", "pydefect, finite-size charge corrections, 24 runs: 2 to 4 s each on 4 vCPUs, summing to 62 s.", "Its runs, timed or not, include those on the perfect crystal, and any on an element, but not those behind its hull of competing phases."]}}